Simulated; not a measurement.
{"material": "AgMg(110) on WSi₂(001) (molybdenum disilicide structure)", "family": "metal films on silicides and a germanide", "design": {"metal": "AgMg(110)", "substrate": "WSi2(001)"}, "interface": "AgMg(110) on WSi₂(001) (molybdenum disilicide structure)", "metal_structure": "caesium chloride", "model": "A clean film on a clean face, at 0 K. It is strained to a common cell with at least six of its atoms to a layer, and never to a smaller one or a multiple of that, even where the two lattices match, so it usually meets the face at many different sites. The work of adhesion is the work to part them, or twice the metal's surface energy if that is less. The contact angle follows from it by the Young–Dupré equation.", "method": "r²SCAN+rVV10 with PAW at 450 eV, in the DFT code. The learned potential PET-MAD searched for the face's reconstruction and the film's placing, and DFT relaxed the lowest that it found, with the ceramic's lower half held and the film's outer layers rigid. There is no dipole correction. Each material's crystal and surface energy, and an insulator's band edges, were calculated once beforehand, and aren't among this design's timed runs.", "check_against_measurements": {"summary": "No measurement of wetting was found for these crystals, so the values are unchecked. On insulating oxides and halides, the same method's changes were 0.73 J/m² off, against 0.84 for predicting none.", "properties": {}}, "warnings": ["The film is perfectly ordered, and none of its elements is let gather at a face. Its contact angle is only formal."], "work_of_adhesion_J_per_m2": 2.18, "work_to_part_J_per_m2": 2.27, "work_to_part_before_sides_relax_J_per_m2": 2.37, "work_to_part_by_PET_MAD_J_per_m2": 1.64, "given_back_as_sides_relax_J_per_m2": {"film": 0.06, "ceramic": 0.05}, "contact_angle_degrees": 0, "metal_surface_energy_J_per_m2": 1.09, "ceramic_surface_energy_mean_of_both_faces_J_per_m2": 2.97, "first_layer_above_highest_ceramic_atom_angstrom": 2.15, "first_layer_to_nearest_ceramic_atom": {"Ag–Si": {"least_angstrom": 2.55, "mean_angstrom": 2.59, "film_atoms": 4, "film_atoms_near_the_least": 4, "near_means_within_angstrom": 0.35}, "Ag–W": {"least_angstrom": 3.5, "mean_angstrom": 3.73, "film_atoms": 4, "film_atoms_near_the_least": 3, "near_means_within_angstrom": 0.35}, "Mg–Si": {"least_angstrom": 2.59, "mean_angstrom": 2.63, "film_atoms": 4, "film_atoms_near_the_least": 4, "near_means_within_angstrom": 0.35}, "Mg–W": {"least_angstrom": 3.47, "mean_angstrom": 3.62, "film_atoms": 4, "film_atoms_near_the_least": 4, "near_means_within_angstrom": 0.35}}, "in_the_top_angstrom_of_a_cell_of_the_bare_face": "1 Si", "area_angstrom2": 61.6, "film_principal_strains": [0.0342, -0.025], "angle_as_laid_between_film_shortest_in_plane_bond_and_face_shortest_repeat_degrees": 8.1, "k_mesh": [6, 2, 1], "crystals": ["WSi₂ is indexed in I4/mmm, with a = 3.205 Å, c = 7.796 Å, as DFT relaxed it. It started from the Crystallography Open Database's entry 1532195, which PET-MAD relaxed first.", "AgMg is indexed in Pm-3m, with a = 3.288 Å, as DFT relaxed it. It started from the Crystallography Open Database's entry 1509456, which PET-MAD relaxed first."], "structure_relaxed_by_PET_MAD": {"cell_angstrom": [[3.205, 3.205, 0.0], [-9.616, 9.616, 0.0], [0.0, 0.0, 30.447]], "elements": ["Si", "Si", "Si", "Si", "Si", "Si", "W", "W", "W", "W", "W", "W", "Si", "Si", "Si", "Si", "Si", "Si", "Si", "Si", "Si", "Si", "Si", "Si", "W", "W", "W", "W", "W", "W", "Si", "Si", "Si", "Si", "Si", "Si", "Si", "Si", "Si", "Si", "Si", "Si", "W", "W", "W", "W", "W", "W", "Si", "Si", "Si", "Si", "Si", "Si", "Mg", "Mg", "Mg", "Mg", "Ag", "Ag", "Ag", "Ag", "Mg", "Mg", "Mg", "Mg", "Ag", "Ag", "Ag", "Ag", "Mg", "Mg", "Mg", "Mg", "Ag", "Ag", "Ag", "Ag", "Mg", "Mg", "Mg", "Mg", "Ag", "Ag", "Ag", "Ag"], "positions_angstrom": [[-4.808, 8.013, 5.5], [-4.808, 11.219, 5.5], [-1.603, 4.808, 5.5], [-1.603, 8.013, 5.5], [1.602, 1.603, 5.5], [1.602, 4.808, 5.5], [-6.411, 6.411, 6.761], [-6.411, 9.616, 6.761], [-3.206, 3.206, 6.761], [-3.206, 6.411, 6.761], [-0.0, 0.0, 6.761], [-0.0, 3.206, 6.761], [-4.808, 8.014, 8.028], [-8.014, 8.014, 8.028], [-1.603, 4.808, 8.028], [-4.808, 4.808, 8.028], [1.603, 1.603, 8.028], [-1.603, 1.603, 8.028], [-6.411, 6.411, 9.328], [-6.411, 9.616, 9.328], [-3.205, 3.206, 9.328], [-3.205, 6.411, 9.328], [-0.0, 0.0, 9.328], [0.0, 3.206, 9.328], [-4.808, 8.014, 10.631], [-8.014, 8.014, 10.631], [-1.603, 4.808, 10.631], [-4.808, 4.808, 10.631], [1.603, 1.603, 10.631], [-1.603, 1.603, 10.631], [-6.402, 6.42, 11.921], [-6.414, 9.612, 11.929], [-3.199, 3.209, 11.926], [-3.197, 6.418, 11.932], [-0.007, -0.008, 11.936], [-0.006, 3.197, 11.926], [-4.781, 8.033, 13.244], [-4.826, 11.211, 13.248], [-1.595, 4.823, 13.245], [-1.585, 8.025, 13.246], [1.588, 1.583, 13.258], [1.586, 4.781, 13.246], [-3.164, 9.646, 14.482], [-6.434, 9.601, 14.498], [0.01, 6.437, 14.497], [-3.186, 6.429, 14.524], [3.184, 3.182, 14.529], [-0.03, 3.175, 14.484], [-4.731, 8.137, 15.822], [-4.819, 11.092, 15.815], [-1.506, 4.835, 15.82], [-1.621, 8.026, 15.819], [1.579, 1.607, 15.849], [1.479, 4.754, 15.81], [0.125, 7.539, 17.944], [-2.333, 9.911, 17.901], [-4.647, 12.528, 18.025], [-6.915, 14.851, 18.073], [-2.722, 7.144, 18.019], [-5.073, 9.618, 18.088], [-7.42, 12.076, 18.222], [-9.768, 14.387, 18.095], [-1.459, 5.998, 20.326], [-3.846, 8.386, 20.34], [-6.243, 10.775, 20.386], [-8.679, 13.215, 20.412], [-1.034, 8.818, 20.217], [-3.431, 11.183, 20.222], [-5.875, 13.567, 20.335], [-8.292, 16.028, 20.259], [0.144, 7.583, 22.622], [-2.26, 9.987, 22.622], [-4.664, 12.391, 22.622], [-7.068, 14.796, 22.622], [-2.661, 7.183, 22.623], [-5.065, 9.587, 22.623], [-7.469, 11.991, 22.623], [-9.873, 14.395, 22.623], [-1.459, 5.981, 24.947], [-3.863, 8.385, 24.947], [-6.267, 10.789, 24.947], [-8.671, 13.193, 24.947], [-1.058, 8.785, 24.947], [-3.462, 11.189, 24.947], [-5.866, 13.593, 24.947], [-8.271, 15.998, 24.947]]}, "structure_relaxed_by_DFT": {"cell_angstrom": [[3.205, 3.205, 0.0], [-9.616, 9.616, 0.0], [0.0, 0.0, 30.447]], "elements": ["Si", "Si", "Si", "Si", "Si", "Si", "W", "W", "W", "W", "W", "W", "Si", "Si", "Si", "Si", "Si", "Si", "Si", "Si", "Si", "Si", "Si", "Si", "W", "W", "W", "W", "W", "W", "Si", "Si", "Si", "Si", "Si", "Si", "Si", "Si", "Si", "Si", "Si", "Si", "W", "W", "W", "W", "W", "W", "Si", "Si", "Si", "Si", "Si", "Si", "Mg", "Mg", "Mg", "Mg", "Ag", "Ag", "Ag", "Ag", "Mg", "Mg", "Mg", "Mg", "Ag", "Ag", "Ag", "Ag", "Mg", "Mg", "Mg", "Mg", "Ag", "Ag", "Ag", "Ag", "Mg", "Mg", "Mg", "Mg", "Ag", "Ag", "Ag", "Ag"], "positions_angstrom": [[-4.808, 8.013, 5.5], [-4.808, 11.219, 5.5], [-1.603, 4.808, 5.5], [-1.603, 8.013, 5.5], [1.602, 1.603, 5.5], [1.602, 4.808, 5.5], [-6.411, 6.411, 6.761], [-6.411, 9.616, 6.761], [-3.206, 3.206, 6.761], [-3.206, 6.411, 6.761], [-0.0, 0.0, 6.761], [-0.0, 3.206, 6.761], [-4.808, 8.014, 8.028], [-8.014, 8.014, 8.028], [-1.603, 4.808, 8.028], [-4.808, 4.808, 8.028], [1.603, 1.603, 8.028], [-1.603, 1.603, 8.028], [-6.411, 6.411, 9.328], [-6.411, 9.616, 9.328], [-3.205, 3.206, 9.328], [-3.205, 6.411, 9.328], [0.0, 0.0, 9.328], [0.0, 3.206, 9.328], [-4.808, 8.014, 10.631], [-8.014, 8.014, 10.631], [-1.603, 4.808, 10.631], [-4.808, 4.808, 10.631], [1.603, 1.603, 10.631], [-1.603, 1.603, 10.631], [-6.404, 6.421, 11.936], [-6.416, 9.609, 11.943], [-3.2, 3.207, 11.941], [-3.202, 6.416, 11.945], [-0.007, -0.006, 11.949], [-0.011, 3.196, 11.941], [-4.778, 8.039, 13.249], [-4.837, 11.207, 13.253], [-1.595, 4.828, 13.25], [-1.591, 8.02, 13.242], [1.592, 1.587, 13.252], [1.575, 4.77, 13.254], [-3.162, 9.643, 14.499], [-6.442, 9.597, 14.516], [0.005, 6.44, 14.514], [-3.194, 6.423, 14.535], [3.191, 3.186, 14.536], [-0.036, 3.162, 14.504], [-4.724, 8.152, 15.839], [-4.824, 11.061, 15.832], [-1.497, 4.836, 15.829], [-1.64, 8.016, 15.808], [1.596, 1.629, 15.834], [1.442, 4.743, 15.834], [0.115, 7.54, 17.915], [-2.36, 9.901, 17.867], [-4.612, 12.549, 17.987], [-6.864, 14.895, 18.006], [-2.777, 7.111, 17.939], [-5.078, 9.612, 18.033], [-7.349, 12.131, 18.129], [-9.721, 14.415, 18.018], [-1.452, 5.998, 20.256], [-3.845, 8.387, 20.284], [-6.231, 10.791, 20.324], [-8.662, 13.229, 20.345], [-1.038, 8.818, 20.205], [-3.423, 11.186, 20.204], [-5.857, 13.594, 20.294], [-8.27, 16.029, 20.22], [0.15, 7.587, 22.564], [-2.254, 9.991, 22.564], [-4.659, 12.396, 22.564], [-7.063, 14.8, 22.564], [-2.655, 7.187, 22.564], [-5.059, 9.591, 22.564], [-7.463, 11.995, 22.564], [-9.867, 14.399, 22.564], [-1.453, 5.985, 24.889], [-3.857, 8.389, 24.889], [-6.261, 10.793, 24.889], [-8.665, 13.197, 24.889], [-1.052, 8.789, 24.889], [-3.456, 11.194, 24.889], [-5.861, 13.598, 24.889], [-8.265, 16.002, 24.889]]}, "work_of_adhesion_is_capped": "The calculated work to part is larger than the metal's own work of cohesion, so the work of adhesion is the latter. The work to part is the interface's, and a margin of under about 0.1 J/m² doesn't settle which would break first.", "run_times": ["search of a film's placings with PET-MAD (86 atoms): 32 s on 16 vCPUs (Intel Xeon).", "r²SCAN+rVV10 relaxation of a slab, 5 runs (32 to 86 atoms): 38 to 158 s each on 16 vCPUs (AMD EPYC, Intel Xeon)."]}